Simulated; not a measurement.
{"formula": "Sc3PtIn3Sn2", "space_group": "P-62m", "property": "orbital make-up of the electronic states", "method": {"name": "r²SCAN, with Löwdin's projections of the states", "program": "our DFT code", "known_error": "In our tests on 61 crystals, our DFT code and VASP agreed within 0.05 eV on a centre and 1 point on a share nine times in ten, but another choice of orbitals often changes a share by 10 to 60% of itself, and typically moves a centre by 0.1 eV, or by 0.3 for an early metal's d and 0.7 for a metal's p."}, "notes": ["Our DFT code projects the states on free atoms' orbitals, made orthogonal by Löwdin's method, and our own script averages over energy, so counts and shares are approximate.", "A shell's centre is the mean energy of the middle 80% of its filled states, over all its element's atoms, and its marks are the means around their 10% and 90% points. Its count includes its share of the bonds, so a formally empty shell has one too.", "Energies are from the Fermi level, and states are counted down to −12 eV, or −17 for Sc 3d, In 5s, In 5p, Sn 5s and Sn 5p. A shell may have gaps between its marks, so its centre is a mean and needn't be a level. Weight in a distant band can pull a mark far out, and the centre too.", "Densities of states are of both spins, and are converged to about 5%, except beside narrow peaks and in dips. Those at the Fermi level are averaged over about 0.1 eV, so beside a steep edge they take in its tail.", "The rest of the states lies in shells that aren't named, such as most elements' outer s, or in no orbital, as between the atoms. Most metals' empty p shells aren't projected on, so their neighbours' counts and shares take in part of that weight.", "The d shell of Sc is wide enough to take in part of the neighbours' states, so its weight in the filled states and at the Fermi level can be too high.", "These states are calculated without spin–orbit coupling, which would split In 5p, Pt 5d and Sn 5p."], "values": {"filled_shells": {"Sc 3d": {"electrons_per_atom": 1.9, "centre_eV": -2.01, "lower_mark_eV": -5.8, "upper_mark_eV": -0.2}, "Pt 5d": {"electrons_per_atom": 9.0, "centre_eV": -4.17, "lower_mark_eV": -5.4, "upper_mark_eV": -2.9}, "In 5s": {"electrons_per_atom": 1.1, "centre_eV": -6.75, "lower_mark_eV": -9.8, "upper_mark_eV": -2.2}, "In 5p": {"electrons_per_atom": 2.3, "centre_eV": -3.98, "lower_mark_eV": -8.5, "upper_mark_eV": -1.1}, "Sn 5s": {"electrons_per_atom": 1.3, "centre_eV": -8.34, "lower_mark_eV": -10.1, "upper_mark_eV": -4.3}, "Sn 5p": {"electrons_per_atom": 3.1, "centre_eV": -3.26, "lower_mark_eV": -6.7, "upper_mark_eV": -1.4}}, "states_at_the_fermi_level_per_eV_per_atom": 0.69, "mean_states_per_eV_per_atom_in_ranges_from_the_fermi_level": {"−1.5 to 0 eV": 0.35, "−0.3 to 0 eV": 0.49, "0 to 0.3 eV": 0.91, "0 to 1.5 eV": 0.85}, "shares_at_the_fermi_level_percent": {"Sc 3d": 58, "In 5p": 15, "Pt 5d": 8, "Sn 5p": 6, "In 5s": 5, "Sn 5s": 2, "the rest": 7}, "states_at_the_fermi_level_per_eV_per_atom_of_its_element": {"Sc 3d": 1.19, "Pt 5d": 0.49, "In 5s": 0.097, "In 5p": 0.3, "Sn 5s": 0.048, "Sn 5p": 0.2}}, "structure": {"cell": {"a": 7.407, "c": 4.204}, "sites": [["Sc", "3f", 0.3875, 0, 0], ["Pt", "1a", 0, 0, 0], ["In", "3g", 0.7573, 0, 0.5], ["Sn", "2d", "1/3", "2/3", 0.5]], "relaxed_in": "r²SCAN", "starting_structure": "a calculated one from the Alexandria database"}, "ground_state": {"method": "r²SCAN", "program": "our DFT code", "energy_above_hull_meV_per_atom": 83, "magnetic_order": "none"}, "notes_on_the_results": {"notes": ["Within 1.5 eV of the Fermi level the density of states, per eV and atom and averaged over about 0.1 eV, is highest (1.25) at +1.35 eV. Within 1.5 eV of the Fermi level it is lowest (0.20) at −0.60 eV."]}, "run_times": {"this_property": ["Our DFT code, r²SCAN single point with density of states (9 atoms, 324 k-points, 1,600-point k-mesh for the density of states): 36 s on 16 vCPUs (Intel Xeon)."]}}